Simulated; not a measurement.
{"formula": "Ni5AsSe2", "space_group": "I4/mmm", "property": "one free layer's structure and bands, and the energy to peel it off the crystal", "method": {"name": "r²SCAN+rVV10", "program": "dft", "known_error": "Layers with moments or a Hubbard U are all but untested against measurement, and in our tests of r²SCAN+rVV10 on others its exfoliation energies lay within the wide scatter of measurements for three crystals and 35% under the one measurement for a fourth, and of gapless layers only graphene has been compared, whose work function it put 0.3 eV too low."}, "notes": ["The layer's values leave out spin–orbit coupling.", "The free layer keeps the order of spins that it has within the crystal, and no other was tried.", "r²SCAN can give a metal moments that the real one lacks, so the layer's may be false, and so may the bands that it has with them.", "The shortest contact between the crystal's layers is Se–Se.", "The layer was relaxed with about 14 Å of vacuum between its images, keeping its symmetry, and wasn't tested for distortions or unstable vibrations. Its cell is converged to about 0.3% by its stress, with any steps made between relaxations in fixed cells.", "The space group and the ground state are the bulk crystal's, as are the sizes of the errors in the later notes, though their warnings about the method hold for the layer too."], "caution": "The crystal's structure or ground state is in some doubt; see the notes after the results.", "values": {"exfoliation_energy_meV_per_Å2": 31.9, "exfoliation_energy_meV_per_atom": 52, "layer_band_gap_eV": 0.0, "layer_states_at_fermi_level_per_eV_per_atom": 0.79, "layer_work_function_eV": 4.71, "layer_magnetic_order": "ferromagnetic", "layer_net_moment_μB_per_formula_unit": 0.85, "layer_thickness_between_outermost_nuclei_Å": 6.29, "layer_strain_when_freed_percent": 0.0, "layer_spacing_in_the_crystal_Å": 8.79, "shortest_contact_between_layers_Å": 3.58}, "structure": {"free_layer": {"layer_group_in_its_standard_setting": "p4/mmm", "cell": {"a": 3.619, "b": 3.619, "gamma": 90.0}, "columns": ["element", "x", "y", "height_Å", "moment_within_its_sphere_μB"], "atoms": [["Ni", 0.0, 0.5, -1.697, 0.2], ["Ni", 0.5, 0.0, -1.697, 0.2], ["Ni", 0.0, 0.0, 0.0, -0.03], ["Ni", 0.0, 0.5, 1.697, 0.2], ["Ni", 0.5, 0.0, 1.697, 0.2], ["As", 0.5, 0.5, 0.0, 0.02], ["Se", 0.0, 0.0, -3.144, 0.03], ["Se", 0.0, 0.0, 3.144, 0.03]], "relaxed_in": "r²SCAN+rVV10"}, "bulk_crystal": {"cell": {"a": 3.619, "c": 17.586}, "sites": [["Ni", "2a", 0, 0, 0], ["Ni", "8g", 0, 0.5, 0.0965], ["As", "2b", 0, 0, 0.5], ["Se", "4e", 0, 0, 0.1789]], "relaxed_in": "r²SCAN+rVV10", "starting_structure": "a calculated one from the Alexandria database"}}, "ground_state": {"method": "r²SCAN+rVV10", "program": "dft", "energy_above_hull_meV_per_atom": 23, "magnetic_order": "ferromagnetic", "kind_of_order_is_decided_in_this_method": false}, "notes_on_the_results": {"notes": ["The remaining notes are on the crystal's structure and ground state.", "The magnetic order is undecided, since the lowest states are too close to rank with confidence. DFT often gives a metal weak moments that the real one lacks, so this one's may not be real."]}, "run_times": {"this_property": ["r²SCAN+rVV10 single point, 2 runs (8 atoms, 1,800 k-points, spin-polarised): 47 to 74 s each on 16 vCPUs (AMD EPYC).", "r²SCAN+rVV10 single point, 2 runs (8 atoms, 225 k-points, spin-polarised, cell with vacuum): 38 to 42 s each on 4 vCPUs (AMD EPYC).", "r²SCAN+rVV10 relaxation in a fixed cell (8 atoms, 225 k-points, spin-polarised, cell with vacuum, 3 steps): 17 s on 16 vCPUs (AMD EPYC).", "r²SCAN+rVV10 single point with band energies (8 atoms, 225 k-points, bands at 100 k-points, spin-polarised, cell with vacuum): 25 s on 16 vCPUs (AMD EPYC).", "Together these used 49 vCPU-minutes."]}}